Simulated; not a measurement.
{"formula": "Ni7B3", "space_group": "P6_3mc", "property": "relaxed structure and formation energy", "method": {"name": "r²SCAN", "program": "dft", "known_error": "On alloys and other crystals with few anions or none in our tests, it missed measured formation enthalpies by 0.05 eV per atom and volumes by 1.5% on average. Its competing phases and elements may have used one too. Put on one zero, their energies agreed within 0.13 meV per atom in nine of ten, but about one magnetic run in fifty ended in another state."}, "notes": ["A learned potential took the relaxation's first steps, and DFT finished it. No distortion of lower symmetry was looked for, except any that an order of spins or orbitals brings, so the crystal may be unstable against one.", "The hull is built from a list of measured and predicted phases of these elements, in the same method. Most of those were relaxed by a learned potential and then loosely by DFT, which in a few left the potential's cell as it was.", "In our tests the cohesive energies of 22 transition metals missed by 0.4 eV per atom on average, and a compound carries its elements' errors in proportion.", "The states at the Fermi level are averaged over about 0.1 eV.", "A label such as Ni1 counts that element's sites, in the structure's order.", "The formation energy is relative to ferromagnetic fcc Ni and α-rhombohedral B.", "Our list of phases has no other structure of this formula, so none was compared."], "values": {"formation_energy_eV_per_atom": -0.255, "energy_above_hull_meV_per_atom": 15, "cohesive_energy_eV_per_atom": 5.37, "band_gap_eV": 0.0, "states_at_fermi_level_per_eV_per_atom": 0.48, "unenhanced_sommerfeld_coefficient_mJ_per_K2_per_mol_of_atoms": 1.14, "density_g_per_cm3": 8.23, "volume_Å3_per_atom": 8.94, "magnetic_order": "none", "dimensions_of_bonding": 3, "is_polar": true, "nearest_neighbours_Å": {"Ni–B": 1.98}, "neighbours": {"Ni1": "3 B at 1.99 Å and 12 Ni at 2.52 to 2.65 Å", "Ni2": "3 B (1 at 1.98 and 2 at 2.02 Å) and 11 Ni at 2.55 to 2.65 Å [1 more B at 2.62 Å]", "Ni3": "4 B (2 at 2.00 and 2 at 2.44 Å, the nearest two 97° apart) and 11 Ni at 2.40 to 2.65 Å", "B": "8 Ni (6 at 1.98 to 2.02 and 2 at 2.44 Å)"}, "lowest_mixture_of_other_formulas": [{"formula": "Ni2B", "space_group": "I4/mcm", "share_of_atoms": 0.6, "formation_energy_eV_per_atom": -0.288, "structure_is_from": "the Materials Project"}, {"formula": "Ni3B", "space_group": "Pnma", "share_of_atoms": 0.4, "formation_energy_eV_per_atom": -0.241, "structure_is_from": "the Materials Project"}], "energy_above_that_mixture_meV_per_atom": 15}, "structure": {"cell": {"a": 6.914, "c": 4.32}, "sites": [["Ni", "2b", "1/3", "2/3", 0], ["Ni", "6c", 0.1238, 0.8762, 0.1956], ["Ni", "6c", 0.4561, 0.5439, 0.502], ["B", "6c", 0.189, 0.811, 0.7739]], "relaxed_in": "r²SCAN", "before_relaxation": {"source": "a calculated one from the Open Quantum Materials Database", "space_group": "P6_3mc", "cell": {"a": 6.993, "c": 4.369}, "sites": [["Ni", "2b", "1/3", "2/3", 0], ["Ni", "6c", 0.1237, 0.8763, 0.1954], ["Ni", "6c", 0.4562, 0.5438, 0.5038], ["B", "6c", 0.1888, 0.8112, 0.7742]]}}, "notes_on_the_results": {"notes": ["The relaxed crystal is itself among the listed phases, one from OQMD.", "No lower state came from starting with parallel or opposed spins."]}, "run_times": {"relaxation_and_ground_state": ["The learned potential PET-OMat, first guess at the structure, which DFT may not use (20 atoms): 8 s on 4 vCPUs (AMD EPYC).", "r²SCAN single point, 12 runs (20 atoms): from 19 s (200 k-points, light settings) to 3.4 min (200 k-points, spin-polarised, light settings) on 4 vCPUs, summing to 11 min.", "r²SCAN relaxation (20 atoms, 324 k-points, 9 steps): 78 s on 4 vCPUs (Intel Xeon 6975P-C).", "r²SCAN single point with band energies (20 atoms, 324 k-points, bands at 130 k-points): 51 s on 4 vCPUs (Intel Xeon 6975P-C).", "Together these used 53 vCPU-minutes."]}}